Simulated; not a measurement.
{"formula": "LaAgSbO", "space_group": "P4/nmm", "property": "optical response and colour of a metal", "method": {"name": "r²SCAN", "program": "dft", "known_error": "In our tests on 21 metals, its reflectance near 633 nm missed the measured one by 4 percentage points in the median, but by 19 to 28 in copper, TiN and AuAl₂, and in an earlier test by 38 in VN."}, "notes": ["The spectrum is that of independent particles, without local fields or spin–orbit coupling. The free electrons' damping isn't calculated, but taken as 0.1 eV. The transitions between bands are smeared by 0.1 eV, and their lifetimes, which would smooth peaks and dips, are left out.", "A reflectance is a flat surface's at normal incidence, and the colour is that of its mirror reflection in daylight. They and ε are means over polarisations. The film is free-standing and has that mean ε, and the sunlight is AM1.5G. The sphere is far smaller than the wavelength, and a value for a range is a mean over photon energy. The dip is the lowest clear local minimum from 390 to 750 nm, and its place is only rough.", "r²SCAN puts the filled d bands of Ag too high, so any transitions from them begin too low, in a true metal by some tenths of an eV. r²SCAN misplaces the f levels of La, so the transitions from or to them are unreliable.", "The lowest plasmon is taken as the first energy at which ε₁ rises through zero with an ε₂ under 2, or under 5 if that zero is sharp. The strongest peak of energy loss can lie far higher."], "values": {"unscreened_plasma_energy_of_free_electrons_eV": 3.54, "least_unscreened_plasma_energy_over_polarisations_eV": 0.53, "polarisation_of_plasmon_and_onset": "across c", "lowest_plasmon_eV": 1.92, "interband_onset_eV": null, "width_of_clear_window_above_plasmon_eV": 0.54, "reflectance_percent": {"450 nm": 31, "550 nm": 18, "633 nm": 12, "650 nm": 22}, "permittivity_at_633_nm": {"ε1": 3.1, "ε2": 0.82}, "dip_in_reflectance": {"wavelength_nm": 620, "reflectance_percent": 9}, "interband_ε2": {"0.5 eV": 9.6, "0.75 eV": 11, "1 eV": 8.7, "1.25 eV": 8.6, "1.5 eV": 4.9, "2 eV": 0.5, "3 eV": 9.3, "5 eV": 7.4}, "colour_CIELAB": {"L*": 49, "a*": -2, "b*": -23, "C*": 23}, "sunlight_absorbed_by_an_opaque_piece_percent": 58, "daylight_through_a_10_nm_film_percent": 85, "width_of_hyperbolic_range_eV": 0.81, "absorption_of_a_small_sphere_in_water_um2_per_um3": {"400 to 700 nm": 6.0, "700 to 1350 nm": 19}, "mean_interband_ε2_from_800_to_2500_nm": 9.1}, "structure": {"origin_choice": 2, "cell": {"a": 4.144, "c": 10.438}, "sites": [["La", "2c", 0.25, 0.25, 0.3859], ["Ag", "2a", 0.75, 0.25, 0], ["Sb", "2c", 0.25, 0.25, 0.8147], ["O", "2b", 0.75, 0.25, 0.5]], "relaxed_in": "r²SCAN", "starting_structure": "a calculated one from the Alexandria database"}, "ground_state": {"method": "r²SCAN", "program": "dft", "energy_above_hull_meV_per_atom": 34, "magnetic_order": "none"}, "notes_on_the_results": {"notes": ["The free electrons' plasma energy is 3.54 eV (4.3 across c and 0.5 along c). The plasmon is given for light polarised across c, where the crystal conducts best. With the transitions between bands, the lowest plasmon lies at 1.92 eV, where that polarisation's ε₁ rises through zero and ε₂, with the free electrons' part, is 0.94. By axis, the lowest plasmons are: 1.92 eV across c and 7.79 eV (a zero at 4.06 eV is too damped) along c.", "Up to 8 eV, the mean ε₂ of the transitions between bands has local peaks of 12 at 0.7 eV and 18 at 3.4 eV. For light polarised across c, the ε₂ of the transitions between bands is already over 1 at 0.3 eV, the lowest energy that is looked at, so no onset is given. But it falls under 1 higher up. Counting only energies below 5 eV, it stays there longest from 1.88 eV, and that stretch ends at 2.46 eV. It stays under 1 from the plasmon up to 2.46 eV, which is a clear window of 0.54 eV.", "At 633 nm, by axis, ε is 0.49 + 0.74i across c and 8.4 + 0.99i along c. Depending on the polarisation, it reflects 6% across c and 24% along c, a contrast of 18 points.", "Between 0.5 and 5 eV, a small sphere of it in water absorbs with its most prominent peak at 1.69 eV, where its cross-section for each volume is 40 μm² per μm³ and ε is −2.5 + 2.8i for the polarisation that absorbs most. By 5 eV that cross-section has risen further, to 57. The sphere's plasmon needs ε₁ near −3.5 and a small ε₂.", "From 0.3 eV, the lowest energy that is looked at, to 1.11 eV the crystal is hyperbolic: ε₁ is negative for one polarisation and positive for another, and in both larger in size than ε₂. The loss matters least at 0.36 eV, where ε is −114 + 41i across c and 17 + 3.3i along c. Its upper end is set by the negative ε₁, and just beyond it ε is −9.7 + 9.8i across c."]}, "run_times": {"this_property": ["r²SCAN single point with independent-particle optics (8 atoms, 384 k-points, 192-point k-mesh for the optics, 127 bands, k·p interpolation between the k-points): 78 s on 4 vCPUs (AMD EPYC)."]}}